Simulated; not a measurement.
{"kind": "the pinning of a ferroelectric domain wall by a point defect", "material": "ZrO₂", "phase": "the polar orthorhombic phase (Pca2₁), with its long axis a, its polar and spacer layers of oxygen stacked along b, and its polar axis c. Its non-polar parent is taken as the cubic fluorite", "condition": "on its own relaxed lattice", "wall": "180° wall on (010), with the tetragonal pattern reversed and the polar layers in register, which is locally Pbca", "domains": "B is A under the operation (a,b,−c) about a cation's site of the cubic fluorite. The tetragonal pattern is the oxygen columns' alternating shift along a.", "route": "As the wall moves, the threefold oxygens pass through the cations' plane, into the next tetrahedron along c. A layer that is half switched shears towards the monoclinic phase, and isn't counted as a form of this wall.", "defect": "N in place of O, with a charge of −1", "site": "at (0.25, 0.25, 0.25) of the non-polar parent's cell. The oxygen's site has 4 cation neighbours in A and 4 in B", "method": "Plane-wave PAW DFT at 0 K, with no applied field and no zero-point energy, in our DFT code, whose builds are named with the runs below. The main method is r²SCAN+rVV10, on whose forces the structures were relaxed. The periodic cell has 168 sites and two walls, and is 35 Å long. Its vectors are held at the clean cell's, midway through a step. The defect repeats every 7.3 Å along the wall, one to 54 Å², and every energy is for that area. A uniform background balances its charge, with no correction. Its images make a charged sheet, whose field can attract a wall that is more polarisable than a domain. One wall was put at 4 places, 5.1 Å apart. At each, the defect began on its own site, wherever the switching had carried that, and its diffusion wasn't searched. Deep in a domain the defect lies 10.1 Å or more from either wall. Each time DFT relaxed it, the learned potential PET-MAD then relaxed 11 shaken copies, and DFT tried the lowest other forms that it found, and those from the wall's other places, if any. PET-MAD also relaxed up to 12 starts each time with one nearby oxygen moved by about 1 Å. DFT tried up to three low forms from those, and any like forms from the other places, short of a hop, which lowered none of the structures. A wall's stated distance leaves out any slide or lean of under a fifth of a step. At its lowest place, the host's moves and any empty site count from a clean cell whose wall lies only about there, which can shift them by 0.1 Å or more. A climbing elastic band joins each place to the next. It began on the clean wall's path, and on another too where PET-MAD found a lower one from other orders of the moving rows. The values in r²SCAN, PBEsol, LDA and HSE06 are single points on the main method's structures, stretched to each one's own lattice, which tend to agree better than separate relaxations would. Our DFT code's energies are on a shifted 2×2×1 k-mesh, at a cutoff of 540 eV (510 in HSE06). Its search for lower electronic states was on for each of those points, which were closed shells, without spin.", "numerical_checks": "For 55 cases in AlN, GaN and ZnO, a cell of 1.5 or 2 times the area, with longer columns, changed 54 bindings by 0.012 eV on average (7% of their mean size, and 0.15 eV at most, though some under 0.04 eV rose by half or more), and one by 0.22 eV, or 46% (GaN's N vacancy with a charge of +3, which took another form in the wider cell). But the barrier through the defect, less the clean wall's, fell in 46 of the 47 that have one, on average by about 100% of its mean size, and in nine enough to change its sign. For three defects in PbTiO₃, at 2.25 times the area, those two changes were 27% and 87%. For six at HfO₂'s Pbca wall, at twice the area, they were 7% and 104%, and for a charged vacancy the second changed sign. At another of HfO₂'s (010) walls three bindings fell by 8 to 38%, most for a charged vacancy that had held the wall partway through a step. So barriers, and such bindings, hold only for the cell that is named. Other walls of fluorites, and the niobates, hadn't been compared so. In 16 cases VASP's bindings on the same structures differed by 4% on average. Three times as many shaken copies changed none of 15 defects in AlN, HfO₂ and PbTiO₃ by over 1 meV, but shakes can miss a lower form altogether. Only fluorites can have had such starts, and the method says if they did. ", "series": ["The 180° wall on (010), with the tetragonal pattern reversed and the polar layers in register, which is locally Pbca, moving so that the threefold oxygens pass through the cations' plane, into the next tetrahedron along c, in ZrO₂, on its own relaxed lattice, with a defect at (0.25, 0.25, 0.25) of the non-polar parent's cell, in a supercell of 168 sites, changing the defect", "The 180° wall on (010), with the tetragonal pattern reversed and the polar layers in register, which is locally Pbca, moving so that the threefold oxygens pass through the cations' plane, into the next tetrahedron along c, with N in place of O, with a charge of −1, at (0.25, 0.25, 0.25) of the non-polar parent's cell, in a supercell of 168 sites, changing the crystal"], "lab_check": "No measured wall energy, barrier or binding energy was found for HfO₂ or ZrO₂, so these values are unchecked. Of the first twelve 180° walls calculated in Hf₀.₅Zr₀.₅O₂, the main method's lowest is the one that is locally Pbca, which is the one that has been imaged (PMC8814215). That is a weak test, since earlier calculations agree. A preprint's line scans find more La at two of HfO₂'s walls than in the domains (arXiv:2603.15041), and our mark, set beforehand, was that La paired with a vacancy binds by over 0.05 eV at more than half of the walls. It does so at four of the six that were calculated, one of them by only 0.07 eV, and the other two give no binding, since the vacancy hops. That too is weak, as it tests only a sign, and our rule for telling a hop was settled after those runs.", "frame": "The wall lies in the xy plane, with the domain A above it and B below, and a step moves it upwards, so that B grows. From the non-polar parent, A's cations are shifted against its anions towards +x, and B's towards −x, and at a 90° wall both towards +z as well. A row is a line of atoms along x.", "meanings": "The binding energy is how far the lowest of the wall's places lies below the defect deep in the domain that it prefers. It's about zero or negative for a defect that repels the wall. It's counted from the named site, and another may be far lower even in a domain. The highest climb is the largest rise from any place to a later one as the wall passes, where steps beyond those calculated are taken to have the clean barrier.", "binding_energy_eV": {"r²SCAN+rVV10": 0.01, "r²SCAN": 0.014, "PBEsol": 0.01, "LDA": 0.008, "HSE06": 0.023}, "energy_deep_in_B_less_that_deep_in_A_eV": {"r²SCAN+rVV10": 0.0, "r²SCAN": 0.0, "PBEsol": 0.0, "LDA": 0.0, "HSE06": -0.001}, "clean_wall's_barrier_eV": {"r²SCAN+rVV10": 0.656, "r²SCAN": 0.688, "PBEsol": 0.65, "LDA": 0.69, "HSE06": 0.768}, "barrier_of_the_step_through_the_defect_upwards_and_downwards_eV": {"r²SCAN+rVV10": [0.666, 0.673], "r²SCAN": [0.704, 0.701], "PBEsol": [0.666, 0.67], "LDA": [0.7, 0.713], "HSE06": [0.789, 0.778]}, "highest_climb_to_pass_the_defect_upwards_and_downwards_eV": {"r²SCAN+rVV10": [0.733, 0.737], "r²SCAN": [0.762, 0.768], "PBEsol": [0.724, 0.727], "LDA": [0.768, 0.773], "HSE06": [0.841, 0.856]}, "agreement": "The methods agree on the sign of the defect's binding energy to the wall, and span 65% of the largest value. Every method puts the barrier of the step through the defect, as the mean of its two directions, less the clean wall's within 0.02 of zero. The methods agree on the sign of the highest climb to pass the defect, in the harder direction, less the clean wall's barrier, and span 12% of the largest value.", "as_the_wall_passes": {"states": ["defect deep in A", "wall 5.0 Å below the defect", "top of band 1", "wall 0.0 Å below the defect", "top of band 2", "wall 5.0 Å above the defect", "top of band 3", "wall 10.1 Å above the defect", "defect deep in B"], "energies_eV": {"r²SCAN+rVV10": [0.0, -0.006, 0.727, -0.004, 0.663, -0.01, 0.657, 0.0, 0.0], "r²SCAN": [0.0, -0.008, 0.753, -0.015, 0.689, -0.012, 0.689, 0.0, 0.0], "PBEsol": [0.0, -0.006, 0.717, -0.005, 0.66, -0.01, 0.654, 0.0, 0.0], "LDA": [0.0, -0.003, 0.764, 0.005, 0.705, -0.008, 0.694, 0.0, 0.0], "HSE06": [0.0, -0.01, 0.832, -0.024, 0.765, -0.013, 0.77, 0.0, -0.001]}}, "in_r²SCAN+rVV10": {"clean_wall_energy_mJ_per_m2": -23, "single_domain": {"lattice_Å": {"a": 5.271, "b": 5.06, "c": 5.083}, "change_of_polarisation_as_the_wall_passes_by_Berry_phases_µC_per_cm2": 132.8}, "deep_in_A": {"N in place of O": {"distances_to_the_nearest_counter_ions_Å": [2.1, 2.11, 2.17, 2.18], "Bader_charge": -1.68}, "furthest_move_of_a_host_atom": "O, by 0.07 Å"}, "deep_in_B": {"N in place of O": {"distances_to_the_nearest_counter_ions_Å": [2.09, 2.11, 2.17, 2.18], "Bader_charge": -1.68}, "furthest_move_of_a_host_atom": "O, by 0.07 Å"}, "at_the_lowest_of_the_wall's_places": {"N in place of O": {"distances_to_the_nearest_counter_ions_Å": [2.1, 2.11, 2.17, 2.17], "Bader_charge": -1.67}, "furthest_move_of_a_host_atom": "Zr, by 0.07 Å"}}, "from_the_last_filled_level_to_the_first_empty_one_on_the_k-mesh_deep_in_A_deep_in_B_and_at_the_lowest_place_eV": {"about": "The charged sheet bends the bands across this cell, which can narrow these by 1 eV or more, and in a squat cell its images can widen them. So they're neither the crystal's gap nor a lone defect's level.", "r²SCAN+rVV10": [3.65, 3.65, 3.65], "HSE06": [4.6, 4.6, 4.6], "with_the_walls_and_no_defect": {"r²SCAN+rVV10": 4.53, "HSE06": 5.66}}, "structure_in_r²SCAN+rVV10": {"about": "The atoms within 3.9 Å of the defect at the lowest of the wall's places, in Å from it.", "atoms": ["N 0.000 0.000 0.000", "Zr -1.254 1.399 0.929", "Zr 1.245 1.064 -1.334", "Zr -1.256 -1.181 -1.322", "Zr 1.244 -1.517 0.934", "O 2.575 -0.136 -0.001", "O 0.564 -0.682 -2.426", "O -2.586 -0.126 -0.002", "O -0.007 -2.662 -0.436", "O 0.000 2.678 -0.400", "O 0.627 1.953 1.966", "O 0.639 -0.712 2.753", "O -1.998 0.551 -2.393", "O -1.924 0.598 2.719", "O -1.922 -2.037 1.943", "O 2.534 2.500 -0.386", "O -2.549 2.504 -0.429", "O 0.563 1.949 -3.092", "O 2.534 -2.768 -0.429", "O -2.549 -2.771 -0.386", "O 0.600 -3.325 1.940"]}, "run_times": ["r²SCAN+rVV10 relaxation of the unit cell in our DFT code, with starts or steps proposed by the learned potential PET-MAD, and its Berry phases (12 atoms): 42 s on 8 vCPUs (AMD EPYC).", "r²SCAN+rVV10 relaxations and elastic bands of a clean wall in our DFT code, with starts or steps proposed by the learned potential PET-MAD and a rough term for long-range fields (84 atoms): 971 s on 16 vCPUs (AMD EPYC).", "r²SCAN+rVV10 single points in our DFT code, with a search for lower electronic states, 3 runs (84 to 168 atoms): 196 to 2,579 s each on 16 vCPUs (AMD EPYC, AMD EPYC 9755).", "r²SCAN+rVV10 relaxations and elastic bands of the clean wall in the defect's cell, in our DFT code, with starts or steps proposed by the learned potential PET-MAD (168 atoms): 1,750 s on 16 vCPUs (AMD EPYC).", "r²SCAN+rVV10 relaxations of the defect with the wall at one place, in our DFT code, with starts or steps proposed by the learned potential PET-MAD, 6 runs (168 atoms): 167 to 1,573 s each on 16 vCPUs (AMD EPYC, Intel Xeon).", "r²SCAN+rVV10 relaxations in our DFT code, where the defect's forms at the wall's places differed, from each other's: 6 s on 16 vCPUs (AMD EPYC).", "a search by the learned potential PET-MAD for forms of the defect with one anion moved far, and r²SCAN+rVV10 relaxations in our DFT code of any low ones, 6 runs: 89 to 190 s each on 16 vCPUs (AMD EPYC, AMD EPYC 9755, Intel Xeon).", "r²SCAN+rVV10 elastic bands of one step of the wall, in our DFT code, with starts or steps proposed by the learned potential PET-MAD, 3 runs (168 atoms): 1,587 to 2,118 s each on 16 vCPUs (AMD EPYC 9755, Intel Xeon).", "r²SCAN relaxation of the unit cell in our DFT code, with starts or steps proposed by the learned potential PET-MAD, and its Berry phases (12 atoms): 49 s on 8 vCPUs (AMD EPYC).", "r²SCAN single points in our DFT code, with a search for lower electronic states, 2 runs (168 atoms): 416 to 944 s each on 16 vCPUs (AMD EPYC).", "PBEsol relaxation of the unit cell in our DFT code, with starts or steps proposed by the learned potential PET-MAD, and its Berry phases (12 atoms): 51 s on 8 vCPUs (AMD EPYC).", "PBEsol single points in our DFT code, with a search for lower electronic states, 2 runs (168 atoms): 216 to 269 s each on 16 vCPUs (AMD EPYC, Intel Xeon).", "LDA relaxation of the unit cell in our DFT code, with starts or steps proposed by the learned potential PET-MAD, and its Berry phases (12 atoms): 42 s on 8 vCPUs (AMD EPYC).", "LDA single points in our DFT code, with a search for lower electronic states, 2 runs (168 atoms): 222 to 294 s each on 16 vCPUs (AMD EPYC, Intel Xeon).", "HSE06 relaxation of the unit cell in our DFT code, with starts or steps proposed by the learned potential PET-MAD (12 atoms): 51 s on 8 vCPUs (AMD EPYC).", "HSE06 single points in our DFT code, with a search for lower electronic states, 2 runs (168 atoms): 2,705 to 6,656 s each on 16 vCPUs (AMD EPYC)."]}